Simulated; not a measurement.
{"series": "Core levels after adsorption of the dimethylaminosilanes on hydroxylated monoclinic HfO₂(-111), with 2.3 terminal OH and 2.3 bridging OH per nm²", "what_changes": "the number of amino groups", "about": "These values are gathered from the members' own records, and the series may have further members that aren't given here. A pair of members is compared in the methods that have both. The methods disagree on it if two put it in opposite orders, each by more than any stated margin, and it's otherwise too close to tell if one is within that margin. Signs are counted likewise. A percentage is null where the mean size is within the margin. Agreement between methods doesn't show that they're right.", "quantities": [{"quantity": "Si 2p3/2 binding energy from the clean face's vacuum level, in eV", "methods_and_checks": ["Plane-wave PAW DFT in VASP 6.6.1, as the difference of total energies with and without a core hole, corrected on a surface for the hole's periodic images. Each functional takes the same structure, which r²SCAN+rVV10 in our DFT code relaxed, mostly from a learned potential's proposal. Each element's binding energies are tied to one measured line, so the functionals' agreement on their size shows little, and it's their changes between members that test them. The runs have a frozen core, and on our test molecules r²SCAN's 2p shifts of Al, Si, P and S were on average 6 to 7% larger than all-electron PySCF's, by up to 0.6 eV, and some metals' were off by as large a share or more. A small shift whose initial- and final-state parts nearly cancel can be off by a larger one. A member with unlike atoms of an element gives the sort that its note names. Unless the quantity names an element, that atom can be of another element from one member to the next, as the one that binds comes first. Outside metals each face has its own zero, its vacuum level, so a change of binding energy between faces includes that of their potentials, and spectra wouldn't show it as it stands. Members can differ in their site and coverage, and their own records have the known errors."], "members": [{"member": "SiH4", "note": "2p3/2 of Si in SiH4, bonded to 4 H, and to O of the surface; its sort is unchecked against measurements", "r²SCAN": 105.97, "HSE06": 106.06, "PBEsol": 105.87}, {"member": "SiH3(NMe2)", "note": "2p3/2 of Si in SiH3(NMe2), bonded to 3 H and N, and to 2 O of the surface; its sort is unchecked against measurements", "r²SCAN": 106.23, "HSE06": 106.32, "PBEsol": 106.09}, {"member": "SiH2(NMe2)2", "note": "2p3/2 of Si in SiH2(NMe2)2, bonded to 2 H and 2 N, and to O of the surface; its sort is unchecked against measurements", "r²SCAN": 106.16, "HSE06": 106.27, "PBEsol": 106.02}, {"member": "SiH(NMe2)3", "note": "2p3/2 of Si in SiH(NMe2)3, bonded to H and 3 N; its sort is unchecked against measurements", "r²SCAN": 106.53, "HSE06": 106.6, "PBEsol": 106.42}], "agreement": {"margin": 0.1, "all methods": {"on_each_member's_sign": {"agree": 4, "disagree": 0}, "on_each_pair's_order": {"agree": 5, "disagree": 0, "too_close_to_tell": 1}}, "HSE06 against r²SCAN": {"on_each_member's_sign": {"agree": 4, "disagree": 0}, "on_each_pair's_order": {"agree": 5, "disagree": 0, "too_close_to_tell": 1}, "mean_difference": 0.09, "mean_absolute_difference_as_percent_of_the_mean_size": 0.1, "mean_absolute_difference_in_changes_between_members_as_percent_of_their_mean_size": 6.9}, "PBEsol against r²SCAN": {"on_each_member's_sign": {"agree": 4, "disagree": 0}, "on_each_pair's_order": {"agree": 5, "disagree": 0, "too_close_to_tell": 1}, "mean_difference": -0.122, "mean_absolute_difference_as_percent_of_the_mean_size": 0.1, "mean_absolute_difference_in_changes_between_members_as_percent_of_their_mean_size": 8.6}}}, {"quantity": "shift of the named atom's line from the free molecule's, in eV", "methods_and_checks": ["Plane-wave PAW DFT in VASP 6.6.1, as the difference of total energies with and without a core hole, corrected on a surface for the hole's periodic images. Each functional takes the same structure, which r²SCAN+rVV10 in our DFT code relaxed, mostly from a learned potential's proposal. Each element's binding energies are tied to one measured line, so the functionals' agreement on their size shows little, and it's their changes between members that test them. The runs have a frozen core, and on our test molecules r²SCAN's 2p shifts of Al, Si, P and S were on average 6 to 7% larger than all-electron PySCF's, by up to 0.6 eV, and some metals' were off by as large a share or more. A small shift whose initial- and final-state parts nearly cancel can be off by a larger one. A member with unlike atoms of an element gives the sort that its note names. Unless the quantity names an element, that atom can be of another element from one member to the next, as the one that binds comes first. Outside metals each face has its own zero, its vacuum level, so a change of binding energy between faces includes that of their potentials, and spectra wouldn't show it as it stands. Members can differ in their site and coverage, and their own records have the known errors."], "members": [{"member": "SiH4", "note": "2p3/2 of Si in SiH4, bonded to 4 H, and to O of the surface; counted from free SiH4's Si bonded to 4 H; its sort is unchecked against measurements", "r²SCAN": -1.13, "HSE06": -1.04, "PBEsol": -1.23}, {"member": "SiH3(NMe2)", "note": "2p3/2 of Si in SiH3(NMe2), bonded to 3 H and N, and to 2 O of the surface; counted from free SiH3(NMe2)'s Si bonded to 3 H and N; its sort is unchecked against measurements", "r²SCAN": -0.48, "HSE06": -0.41, "PBEsol": -0.59}, {"member": "SiH2(NMe2)2", "note": "2p3/2 of Si in SiH2(NMe2)2, bonded to 2 H and 2 N, and to O of the surface; counted from free SiH2(NMe2)2's Si bonded to 2 H and 2 N; its sort is unchecked against measurements", "r²SCAN": -0.18, "HSE06": -0.1, "PBEsol": -0.27}, {"member": "SiH(NMe2)3", "note": "2p3/2 of Si in SiH(NMe2)3, bonded to H and 3 N; counted from free SiH(NMe2)3's Si bonded to H and 3 N; its sort is unchecked against measurements", "r²SCAN": 0.37, "HSE06": 0.39, "PBEsol": 0.34}], "agreement": {"margin": 0.1, "all methods": {"on_each_member's_sign": {"agree": 3, "disagree": 0, "too_close_to_tell": 1}, "on_each_pair's_order": {"agree": 6, "disagree": 0}}, "HSE06 against r²SCAN": {"on_each_member's_sign": {"agree": 3, "disagree": 0, "too_close_to_tell": 1}, "on_each_pair's_order": {"agree": 6, "disagree": 0}, "mean_difference": 0.065, "mean_absolute_difference_as_percent_of_the_mean_size": 12.0, "mean_absolute_difference_in_changes_between_members_as_percent_of_their_mean_size": 4.6}, "PBEsol against r²SCAN": {"on_each_member's_sign": {"agree": 4, "disagree": 0}, "on_each_pair's_order": {"agree": 6, "disagree": 0}, "mean_difference": -0.0825, "mean_absolute_difference_as_percent_of_the_mean_size": 15.3, "mean_absolute_difference_in_changes_between_members_as_percent_of_their_mean_size": 5.2}}}, {"quantity": "shift from the substrate's own line, of a surface atom that the species has changed, in eV", "methods_and_checks": ["Plane-wave PAW DFT in VASP 6.6.1, as the difference of total energies with and without a core hole, corrected on a surface for the hole's periodic images. Each functional takes the same structure, which r²SCAN+rVV10 in our DFT code relaxed, mostly from a learned potential's proposal. Each element's binding energies are tied to one measured line, so the functionals' agreement on their size shows little, and it's their changes between members that test them. The runs have a frozen core, and on our test molecules r²SCAN's 2p shifts of Al, Si, P and S were on average 6 to 7% larger than all-electron PySCF's, by up to 0.6 eV, and some metals' were off by as large a share or more. A small shift whose initial- and final-state parts nearly cancel can be off by a larger one. A member with unlike atoms of an element gives the sort that its note names. Unless the quantity names an element, that atom can be of another element from one member to the next, as the one that binds comes first. Outside metals each face has its own zero, its vacuum level, so a change of binding energy between faces includes that of their potentials, and spectra wouldn't show it as it stands. Members can differ in their site and coverage, and their own records have the known errors."], "members": [{"member": "SiH4", "note": "1s of surface O bonded to 3 Hf, and to Si of the species; its sort is unchecked against measurements", "r²SCAN": 0.94, "HSE06": 0.94, "PBEsol": 0.86}, {"member": "SiH3(NMe2)", "note": "4f7/2 of surface Hf bonded to 6 O, and to N of the species; its sort is unchecked against measurements", "r²SCAN": 0.1, "HSE06": 0.12, "PBEsol": 0.1}, {"member": "SiH2(NMe2)2", "note": "4f7/2 of surface Hf bonded to 6 O, and to N of the species; its sort is unchecked against measurements", "r²SCAN": 0.37, "HSE06": 0.41, "PBEsol": 0.35}, {"member": "SiH(NMe2)3", "note": "4f7/2 of surface Hf bonded to 6 O, and to N of the species; its sort is unchecked against measurements", "r²SCAN": 0.19, "HSE06": 0.22, "PBEsol": 0.17}], "agreement": {"margin": 0.1, "all methods": {"on_each_member's_sign": {"agree": 3, "disagree": 0, "too_close_to_tell": 1}, "on_each_pair's_order": {"agree": 5, "disagree": 0, "too_close_to_tell": 1}}, "HSE06 against r²SCAN": {"on_each_member's_sign": {"agree": 3, "disagree": 0, "too_close_to_tell": 1}, "on_each_pair's_order": {"agree": 5, "disagree": 0, "too_close_to_tell": 1}, "mean_difference": 0.0225, "mean_absolute_difference_as_percent_of_the_mean_size": 5.6, "mean_absolute_difference_in_changes_between_members_as_percent_of_their_mean_size": 4.8}, "PBEsol against r²SCAN": {"on_each_member's_sign": {"agree": 3, "disagree": 0, "too_close_to_tell": 1}, "on_each_pair's_order": {"agree": 5, "disagree": 0, "too_close_to_tell": 1}, "mean_difference": -0.03, "mean_absolute_difference_as_percent_of_the_mean_size": 7.5, "mean_absolute_difference_in_changes_between_members_as_percent_of_their_mean_size": 8.9}}}, {"quantity": "N 1s binding energy from the clean face's vacuum level, in eV", "methods_and_checks": ["Plane-wave PAW DFT in VASP 6.6.1, as the difference of total energies with and without a core hole, corrected on a surface for the hole's periodic images. Each functional takes the same structure, which r²SCAN+rVV10 in our DFT code relaxed, mostly from a learned potential's proposal. Each element's binding energies are tied to one measured line, so the functionals' agreement on their size shows little, and it's their changes between members that test them. The runs have a frozen core, and on our test molecules r²SCAN's 2p shifts of Al, Si, P and S were on average 6 to 7% larger than all-electron PySCF's, by up to 0.6 eV, and some metals' were off by as large a share or more. A small shift whose initial- and final-state parts nearly cancel can be off by a larger one. A member with unlike atoms of an element gives the sort that its note names. Unless the quantity names an element, that atom can be of another element from one member to the next, as the one that binds comes first. Outside metals each face has its own zero, its vacuum level, so a change of binding energy between faces includes that of their potentials, and spectra wouldn't show it as it stands. Members can differ in their site and coverage, and their own records have the known errors."], "members": [{"member": "SiH3(NMe2)", "note": "1s of N in SiH3(NMe2), bonded to 2 C and Si, and to Hf of the surface; its sort is unchecked against measurements", "r²SCAN": 403.27, "HSE06": 403.37, "PBEsol": 403.43}, {"member": "SiH2(NMe2)2", "note": "1s of N in SiH2(NMe2)2, bonded to 2 C and Si, and to Hf of the surface; its sort is unchecked against measurements", "r²SCAN": 403.8, "HSE06": 403.9, "PBEsol": 403.92}, {"member": "SiH(NMe2)3", "note": "1s of N in SiH(NMe2)3, bonded to 2 C and Si, and to Hf of the surface; its sort is unchecked against measurements", "r²SCAN": 404.08, "HSE06": 404.17, "PBEsol": 404.17}], "agreement": {"margin": 0.1, "all methods": {"on_each_member's_sign": {"agree": 3, "disagree": 0}, "on_each_pair's_order": {"agree": 3, "disagree": 0}}, "HSE06 against r²SCAN": {"on_each_member's_sign": {"agree": 3, "disagree": 0}, "on_each_pair's_order": {"agree": 3, "disagree": 0}, "mean_difference": 0.0967, "mean_absolute_difference_as_percent_of_the_mean_size": 0.0, "mean_absolute_difference_in_changes_between_members_as_percent_of_their_mean_size": 1.2}, "PBEsol against r²SCAN": {"on_each_member's_sign": {"agree": 3, "disagree": 0}, "on_each_pair's_order": {"agree": 3, "disagree": 0}, "mean_difference": 0.123, "mean_absolute_difference_as_percent_of_the_mean_size": 0.0, "mean_absolute_difference_in_changes_between_members_as_percent_of_their_mean_size": 8.6}}}, {"quantity": "C 1s binding energy from the clean face's vacuum level, in eV", "methods_and_checks": ["Plane-wave PAW DFT in VASP 6.6.1, as the difference of total energies with and without a core hole, corrected on a surface for the hole's periodic images. Each functional takes the same structure, which r²SCAN+rVV10 in our DFT code relaxed, mostly from a learned potential's proposal. Each element's binding energies are tied to one measured line, so the functionals' agreement on their size shows little, and it's their changes between members that test them. The runs have a frozen core, and on our test molecules r²SCAN's 2p shifts of Al, Si, P and S were on average 6 to 7% larger than all-electron PySCF's, by up to 0.6 eV, and some metals' were off by as large a share or more. A small shift whose initial- and final-state parts nearly cancel can be off by a larger one. A member with unlike atoms of an element gives the sort that its note names. Unless the quantity names an element, that atom can be of another element from one member to the next, as the one that binds comes first. Outside metals each face has its own zero, its vacuum level, so a change of binding energy between faces includes that of their potentials, and spectra wouldn't show it as it stands. Members can differ in their site and coverage, and their own records have the known errors."], "members": [{"member": "SiH3(NMe2)", "note": "1s of C in SiH3(NMe2), bonded to 3 H and N; its sort is unchecked against measurements", "r²SCAN": 289.87, "HSE06": 289.92, "PBEsol": 289.85}, {"member": "SiH2(NMe2)2", "note": "1s of C in SiH2(NMe2)2, bonded to 3 H and N; its sort is unchecked against measurements", "r²SCAN": 290.46, "HSE06": 290.5, "PBEsol": 290.43}, {"member": "SiH(NMe2)3", "note": "1s of C in SiH(NMe2)3, bonded to 3 H and N; its sort is unchecked against measurements", "r²SCAN": 290.49, "HSE06": 290.54, "PBEsol": 290.42}], "agreement": {"margin": 0.1, "all methods": {"on_each_member's_sign": {"agree": 3, "disagree": 0}, "on_each_pair's_order": {"agree": 2, "disagree": 0, "too_close_to_tell": 1}}, "HSE06 against r²SCAN": {"on_each_member's_sign": {"agree": 3, "disagree": 0}, "on_each_pair's_order": {"agree": 2, "disagree": 0, "too_close_to_tell": 1}, "mean_difference": 0.0467, "mean_absolute_difference_as_percent_of_the_mean_size": 0.0, "mean_absolute_difference_in_changes_between_members_as_percent_of_their_mean_size": 1.6}, "PBEsol against r²SCAN": {"on_each_member's_sign": {"agree": 3, "disagree": 0}, "on_each_pair's_order": {"agree": 2, "disagree": 0, "too_close_to_tell": 1}, "mean_difference": -0.04, "mean_absolute_difference_as_percent_of_the_mean_size": 0.0, "mean_absolute_difference_in_changes_between_members_as_percent_of_their_mean_size": 8.1}}}]}